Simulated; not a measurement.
{"formula": "Li(NH3)B3H8", "space_group": "Cc", "property": "lattice thermal conductivity", "of": {"temperature_K": 600}, "method": {"name": "the phonons' Boltzmann equation with three-phonon, four-phonon and isotope scattering, and wave-like tunnelling between branches, on forces from r²SCAN+rVV10", "program": "The DFT code, phono3py 4.13 and FourPhonon 1.3, with our own scripts for the force constants", "known_error": "In our tests near 300 K, some in PBEsol, crystals that were too anharmonic for this method or had imaginary modes came out at 0.3 to 4 times the measured value."}, "notes": ["An element's sites are numbered in the order in which the structure lists them.", "Wavevectors q are in the reciprocal axes of the conventional cell.", "The remaining notes are on the crystal's structure and ground state.", "The gap in r²SCAN+rVV10 is typically 20 to 30% too narrow, by our tests."], "caution": "Some of these results are doubtful; see the notes after them.", "structure": {"cell": {"a": 8.288, "b": 8.709, "c": 7.927, "beta": 109.76}, "sites": [["Li", "4a", 0, 0.1104, 0], ["B", "4a", 0.0521, 0.2383, 0.6235], ["B", "4a", 0.1317, 0.0704, 0.7589], ["B", "4a", 0.4072, 0.4011, 0.1602], ["N", "4a", 0.477, 0.1698, 0.5581], ["H", "4a", 0.065, 0.2408, 0.4767], ["H", "4a", 0.067, 0.3591, 0.6999], ["H", "4a", -0.0022, 0.3496, 0.1901], ["H", "4a", 0.1864, 0.0414, 0.2055], ["H", "4a", 0.1858, 0.0771, 0.9204], ["H", "4a", 0.2177, 0.1772, 0.7226], ["H", "4a", 0.332, 0.5063, 0.5473], ["H", "4a", 0.3339, 0.382, 0.2667], ["H", "4a", 0.3604, 0.1234, 0.4909], ["H", "4a", 0.3703, 0.2771, 0.0727], ["H", "4a", 0.5637, 0.1026, 0.528]], "relaxed_in": "r²SCAN+rVV10", "starting_structure": "a measured one from the Crystallography Open Database"}, "values": {"conductivity_W_per_m_K": null}, "ground_state": {"method": "r²SCAN+rVV10", "program": "dft", "energy_above_hull_meV_per_atom": 78, "magnetic_order": "none"}, "notes_on_the_results": {"notes": ["The conductivity isn't settled, since at 600 K the calculated widths of its phonons are on average 78.8% of their frequencies, counting none as over 100%, and we trust this perturbation theory only up to 8%. Without four-phonon scattering, whose calculated rates are unsure once they are so high, the mean width would be 15.1%. The fitted force constants give no imaginary phonon.", "The mesh of phonons is too coarse for it. Much of the heat would pass by tunnelling between modes, which this method overestimates in a crystal of weakly bound layers, chains or molecules. The solution itself came to 7.59 W/(m K), as a mean over directions. That and the figures below may be far off, and count as no values. In our tests, crystals that were too anharmonic mostly came out at 0.4 to 0.9 times their measured conductivities, but CuI at 4 times. The force constants were fitted to the forces in 142 randomly displaced supercells, with Born charges found by perturbation theory with r²SCAN.", "By direction, the solution came to 6.65 W/(m K) along a, 6.94 along b and 9.70 along c, and its principal values are 6.11, 6.94 and 9.71. The lowest lies 3° from the normal to b and c. The lowest isn't settled, since much of it is tunnelling between modes, which this method overestimates across weakly bound layers or chains. The middle principal value, 6.94, may be too high, since 100% of it is tunnelling between modes, which this method overestimates across weakly bound chains or molecules.", "The heat capacity is 2.98 MJ/(m³ K). In displacements as large as classical thermal motion's, the cubic forces are 26% of the harmonic ones. The strongest bonds set that figure, which says little of a loosely held atom. Over all the modes, most of which carry little heat, the phonons' widths are on average 78.8% of their frequencies, and would be 15.1% without four-phonon scattering. Four-phonon collisions make 88% of the scattering of those that carry the heat.", "Half of the heat is carried by phonons below 34 cm⁻¹, and nine tenths below 250, in a spectrum that reaches 3553 and whose widest gap runs from 2579 to 3451. Half is carried by free paths of over 0.11 nm, in modes that hold 0.21% of the heat capacity. Half is carried by phonons that are faster than 2.1 km/s, and half by those that live longer than 0.04 ps. These medians follow whichever modes still carry the heat, so more scattering can raise them.", "By frequency, in steps of 50 cm⁻¹ from zero, the shares of the heat are 69, 7, 5, 1, 7, 5, 0 and 2%, with 3% above 400. By branch, counted from the lowest at each wavevector, the first 6 carry 38, 21, 12, 2, 1 and 1%, and the other 90 together 25%.", "These are the 8 modes with the largest shares of the heat on this mesh of 150 wavevectors, each with its number of equivalent wavevectors, its frequency, speed and lifetime, and their joint share: branch 1 at q = (0, 0, 1/5), ×2, 18 cm⁻¹, 2.2 km/s, 0.42 ps, 13.9%; branch 2 at q = (0, 0, 1/5), ×2, 22 cm⁻¹, 2.4 km/s, 0.26 ps, 10.3%; branch 1 at q = (0, 1/3, 1/5), ×4, 27 cm⁻¹, 1.7 km/s, 0.16 ps, 7.5%; branch 1 at q = (1/5, 0, −1/5), ×2, 16 cm⁻¹, 1.8 km/s, 0.28 ps, 6.2%; branch 1 at q = (1/5, 0, 0), ×2, 14 cm⁻¹, 1.7 km/s, 0.23 ps, 4.5%; branch 3 at q = (1/5, 0, 0), ×2, 38 cm⁻¹, 4.1 km/s, 0.04 ps, 4.3%; branch 3 at q = (0, 0, 1/5), ×2, 40 cm⁻¹, 3.7 km/s, 0.03 ps, 2.9%; branch 3 at q = (1/5, 0, −1/5), ×2, 44 cm⁻¹, 4.2 km/s, 0.02 ps, 2.6%. The modes nearest Γ also stand for the longer waves that the mesh misses, so their shares, and those of the lowest frequencies, depend on the mesh. The four-phonon rates are sampled at random, so the lifetime and share of a mode that is scattered mostly that way can be far off.", "It would be 2% higher without four-phonon scattering, the same with one isotope of each element, and the same by relaxation times. Tunnelling between modes gives 100% of it, or 7.6 W/(m K), which is left out of the shares of the heat above. In grains of 100 nm, whose walls scatter every phonon, it is 7.59 W/(m K), or 100% as much. That includes 7.6 W/(m K) of tunnelling, which was calculated again with the walls' scattering added to the modes' widths. Of the heat in those grains, tunnelling aside, half is carried below 34 cm⁻¹ and nine tenths below 250, and the lowest three branches carry 71%. Tunnelling isn't calculated again for the mean values without four-phonon scattering and with one isotope of each element, but is held at 7.6 W/(m K).", "By the fitted force constants, the lowest optical mode at Γ is 54 cm⁻¹, with 56% of its kinetic energy on B (36% on B1 and 14% on B3), 30% on H and 14% on N; and the lowest mode of the waves that double the cell, at q = (1/2, 1/2, 0), is 33 cm⁻¹, moving the atoms mostly along c, with 51% of its kinetic energy on B (25% on B1 and 14% on B2), 21% on N and 20% on H. Under 40 cm⁻¹ the fit can be off by tens of cm⁻¹, and can hide a weak instability. A mode can be low because its atoms are heavy, so these shares needn't show which atom is held most loosely.", "At 600 K its phonons are strongly damped. Heat then also shifts their frequencies, which is left out, and can change the value by a third or more. The widths and the four-phonon share may be too high, and the conductivity too low, since the crystal has stiff bonds, with phonons up to 3553 cm⁻¹, and where such bonds swing, as in a molecular ion, this method can overstate four-phonon scattering. Hydrogen's zero-point motion is large, and its effect on the force constants is left out. In our test, r²SCAN gave LiH 1.5 times its measured conductivity, and NaH 3 times a pressed pellet's.", "In its harmonic spectrum, by frozen waves, a mode at Γ or on the zone's boundary is too soft, beside the calculation's noise, to be sure of its frequency or that it's real.", "The remaining notes are on the crystal's structure and ground state.", "Its volume ends 11% smaller than in the measured structure from which it began. The calculation leaves out thermal and zero-point expansion."]}, "run_times": {"this_property": ["Drawing of randomly displaced supercells: 8 s on 4 vCPUs (AMD EPYC).", "r²SCAN+rVV10 single point, 146 runs: from 4 s (96 atoms, 4 k-points) to 13 s (160 atoms, 4 k-points) on 16 vCPUs (AMD EPYC), summing to 19 min.", "r²SCAN DFPT permittivity and Born charges with their ground state (32 atoms, 45 k-points, further k-points of its own for the field's response): 11 s on 16 vCPUs (AMD EPYC).", "phono3py and FourPhonon, phonon Boltzmann transport with three-phonon scattering and randomly sampled four-phonon processes, after a fit of force constants to given forces (32 atoms, 150 three-phonon q-points): 24 min on 32 vCPUs (Intel Xeon).", "Together these used 18 vCPU-hours."]}}